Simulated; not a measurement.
{"formula": "RhSnTe", "space_group": "P2_1/c", "property": "lattice thermal conductivity", "of": {"temperature_K": 300}, "method": {"name": "the phonons' Boltzmann equation with three-phonon, four-phonon and isotope scattering, and wave-like tunnelling between branches, on forces from r²SCAN", "program": "The DFT code, phono3py 4.13 and FourPhonon 1.3, with our own scripts for the force constants", "known_error": "In our test of r²SCAN near 300 K on 44 crystals that are bonded in three dimensions, it lay typically 13% above single crystals' measured values and 50% above polycrystals', and one in ten was off by a factor of 2."}, "notes": ["The conductivity is a mean over directions, for the perfect lattice as it is at 0 K, whether or not that survives to this temperature.", "The force constants were fitted to the forces in 118 randomly displaced supercells, with Born charges found by perturbation theory with r²SCAN.", "The strongest bonds set the cubic forces' share, which says little of a loosely held atom.", "The carriers' medians are weighted by the heat that each mode carries, and that of the free path needn't be the product of the other two. These medians follow whichever modes still carry the heat, so more scattering can raise them.", "Branches are counted from the lowest at each wavevector.", "The phonons' mesh has 729 wavevectors, and a listed mode's share of the heat is that of all its equivalent wavevectors together. The modes nearest Γ also stand for the longer waves that the mesh misses, so their shares, and those of the lowest frequencies, depend on the mesh.", "Tunnelling between branches is in the conductivity, and is left out of the shares of the heat and of the medians.", "The grains' walls are taken to scatter every phonon. The values by axis within one grain include tunnelling.", "The crystal is taken as perfectly ordered, and any mixing of its elements on one kind of site, as in a solid solution, would usually lower the conductivity, and greatly if their masses differ widely.", "Wavevectors q are in the reciprocal axes of the conventional cell.", "The values leave out spin–orbit coupling."], "caution": "The crystal's structure or ground state is in some doubt; see the notes after the results.", "values": {"conductivity_W_per_m_K": 11, "conductivity_by_axis_W_per_m_K": {"a": 11, "b": 12, "c": 11}, "principal_conductivities_W_per_m_K": [9.3, 12, 12], "isotopically_pure_conductivity_W_per_m_K": 12, "conductivity_in_100_nm_grains_W_per_m_K": 6.0, "conductivity_by_axis_within_one_100_nm_grain_W_per_m_K": {"a": 5.6, "b": 7.0, "c": 6.1}, "frequency_below_which_heat_is_carried_in_100_nm_grains_cm-1": {"50%": 69, "90%": 138}, "percent_of_heat_by_the_lowest_three_branches_in_100_nm_grains": 54, "lattice_thermal_diffusivity_mm2_per_s": 6.3, "isochoric_heat_capacity_MJ_per_m3_K": 1.75, "heat_carriers": {"median_free_path_nm": 78, "median_speed_km_per_s": 2.2, "median_lifetime_ps": 31, "percent_of_heat_capacity_that_carries_half_the_heat": 1.8}, "frequency_below_which_heat_is_carried_cm-1": {"50%": 53, "90%": 124}, "percent_of_heat_by_frequency_cm-1": {"0 to 20": 8, "20 to 40": 26, "40 to 60": 24, "60 to 80": 17, "80 to 100": 8, "100 to 120": 5, "120 to 140": 5, "140 to 160": 4, "over 160": 2}, "percent_of_heat_by_branch": {"1": 31, "2": 21, "3": 19, "4": 4, "5": 5, "6": 3, "7 to 36": 18}, "modes_that_carry_the_most_heat": [{"branch": 1, "at": "q = (1/9, 0, 0)", "equivalent_wavevectors": 2, "frequency_cm-1": 13, "speed_km_per_s": 2.1, "lifetime_ps": 630, "percent_of_heat": 2.0}, {"branch": 1, "at": "q = (0, 0, 1/9)", "equivalent_wavevectors": 2, "frequency_cm-1": 14, "speed_km_per_s": 2.6, "lifetime_ps": 320, "percent_of_heat": 1.6}, {"branch": 3, "at": "q = (1/9, 0, −1/9)", "equivalent_wavevectors": 2, "frequency_cm-1": 29, "speed_km_per_s": 4.4, "lifetime_ps": 110, "percent_of_heat": 1.5}, {"branch": 3, "at": "q = (0, 0, 1/9)", "equivalent_wavevectors": 2, "frequency_cm-1": 27, "speed_km_per_s": 4.5, "lifetime_ps": 100, "percent_of_heat": 1.5}, {"branch": 3, "at": "q = (1/9, 0, 0)", "equivalent_wavevectors": 2, "frequency_cm-1": 28, "speed_km_per_s": 4.4, "lifetime_ps": 98, "percent_of_heat": 1.4}, {"branch": 1, "at": "q = (1/9, 1/9, −1/9)", "equivalent_wavevectors": 4, "frequency_cm-1": 21, "speed_km_per_s": 2.6, "lifetime_ps": 160, "percent_of_heat": 1.3}, {"branch": 1, "at": "q = (0, 1/9, 0)", "equivalent_wavevectors": 2, "frequency_cm-1": 12, "speed_km_per_s": 2.2, "lifetime_ps": 380, "percent_of_heat": 1.3}, {"branch": 3, "at": "q = (1/9, 1/9, 0)", "equivalent_wavevectors": 4, "frequency_cm-1": 38, "speed_km_per_s": 4.5, "lifetime_ps": 51, "percent_of_heat": 1.2}], "heat_capacity_weighted_anharmonic_linewidth_percent_of_frequency": 0.4, "cubic_forces_at_classical_thermal_displacements_percent_of_harmonic": 16, "four_phonon_percent_of_heat_carrying_phonons_scattering": 4, "tunnelling_percent_of_conductivity": 1}, "structure": {"cell": {"a": 6.723, "b": 6.642, "c": 6.815, "beta": 116.92}, "sites": [["Rh", "4e", 0.234, 0.0024, 0.2162], ["Sn", "4e", 0.1506, 0.6517, 0.3344], ["Te", "4e", 0.3441, 0.1283, 0.6316]], "relaxed_in": "r²SCAN", "starting_structure": "a calculated one from the Open Quantum Materials Database"}, "ground_state": {"method": "r²SCAN", "program": "dft", "energy_above_hull_meV_per_atom": 0, "magnetic_order": "none"}, "notes_on_the_results": {"notes": ["The direction of the lowest principal value lies 27° from the normal to b and c.", "The conductivity would be 5% higher without four-phonon scattering, and 1% lower in the relaxation-time approximation.", "Our own correction for the longest sound waves, which phono3py's mesh samples poorly, gives 10% of the conductivity.", "By the fitted force constants, the lowest optical mode at Γ is 64 cm⁻¹, with 49% of its kinetic energy on Sn, 38% on Te and 14% on Rh; and the lowest mode of the waves that double the cell, at q = (1/2, 0, 0), is 45 cm⁻¹, moving the atoms mostly along c, with 42% of its kinetic energy on Sn, 34% on Te and 24% on Rh. A mode can be low because its atoms are heavy, so these shares needn't show which atom is held most loosely.", "A separate calculation of its harmonic spectrum, by frozen waves, found no imaginary mode at its own wavevectors.", "The remaining notes are on the crystal's structure and ground state.", "Learned potentials relaxed some other structures of this formula and put them higher, and DFT didn't calculate them, so one may still be lower.", "In r²SCAN, a gap as narrow as this crystal's is often half the real one, or less."]}, "run_times": {"this_property": ["Drawing of randomly displaced supercells: 2 s on 4 vCPUs (AMD EPYC).", "r²SCAN single point, 102 runs: from 9 s (48 atoms, 6 k-points) to 73 s (60 atoms, 16 k-points) on 16 vCPUs, summing to 42 min.", "r²SCAN single point, 20 runs (36 atoms): from 21 s (2×2×2 k-mesh) to 62 s (9 k-points) on 4 vCPUs (Intel Xeon), summing to 14 min.", "r²SCAN DFPT permittivity and Born charges with their ground state (12 atoms, 144 k-points, 320-point k-mesh for the density and further k-points of its own for the field's response): 4.6 min on 16 vCPUs (Intel Xeon).", "phono3py and FourPhonon, phonon Boltzmann transport with three-phonon scattering and randomly sampled four-phonon processes, after a fit of force constants to given forces (12 atoms, 729 three-phonon q-points): 7.5 min on 16 vCPUs (AMD EPYC).", "Together these used 15 vCPU-hours."]}}